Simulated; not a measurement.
{"formula": "TiNb2Rh", "space_group": "P4mm", "property": "Bader charges", "method": {"name": "r²SCAN, with Bader's analysis of the density", "program": "our DFT code", "known_error": "In our tests on over 100 crystals, our DFT code's and VASP's mean charges of an element differed by 0.01 e in the median, and by about 0.3 e at most, in perchlorates, where our DFT code's match a calculation with all the electrons."}, "notes": ["Sites are numbered by element in the order of the structure's list, and are given only where an element's atoms differ by 0.05 e or more.", "A Bader charge is not an oxidation state: in a salt it's usually smaller, and in an alloy it also counts how the atoms share the space.", "Our own script averages the atoms' charges, and gives any maximum of the density on a bond between two like atoms of a non-metal or metalloid to those atoms.", "Electrons between the atoms, as in an electride, count as an atom's unless the density has a maximum there."], "structure": {"cell": {"a": 3.199, "c": 6.435}, "sites": [["Ti", "1a", 0, 0, 0], ["Nb", "1a", 0, 0, 0.49], ["Nb", "1b", 0.5, 0.5, 0.7487], ["Rh", "1b", 0.5, 0.5, 0.2423]], "relaxed_in": "r²SCAN", "starting_structure": "a calculated one from the Alexandria database"}, "values": {"mean_charges_e": {"Ti": 1.1, "Nb": 0.15, "Rh": -1.4}, "charges_of_unlike_sites_e": {"Nb1": 0.54, "Nb2": -0.25}, "mean_basin_volumes_Å3": {"Ti": 11.0, "Nb": 17.1, "Rh": 20.6}}, "ground_state": {"method": "r²SCAN", "program": "our DFT code", "energy_above_hull_meV_per_atom": 83, "magnetic_order": "none"}, "run_times": {"this_property": ["Our DFT code, r²SCAN single point with Bader charges (4 atoms, 3,150 k-points): 34 s on 4 vCPUs (Intel Xeon)."]}}